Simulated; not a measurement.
{"formula": "Li8PdO6", "space_group": "R-3", "property": "effective masses", "method": {"name": "r²SCAN without spin–orbit coupling or phonons, as the bare bands' conductivity masses, averaged over each edge's carriers at 300 K", "program": "The DFT code and BoltzTraP2 26.3.1"}, "notes": ["A carrier's mass is the harmonic mean over directions.", "The distance to the next band is the least at one k-point, among the states within 0.1 eV of the edge.", "Coordinates of k are in the reciprocal axes of the conventional cell.", "The remaining notes are on the crystal's structure and ground state.", "In our tests on compounds of Rh, Ir, Pd, Pt or Au with oxygen or a halogen, the gap in r²SCAN was typically 30 to 50% narrower than HSE06's, which may itself be too wide."], "caution": "Some of these results are doubtful; see the notes after them.", "structure": {"cell": {"a": 5.381, "c": 14.883}, "sites": [["Li", "6c", 0, 0, 0.342], ["Li", "18f", 0.0161, 0.3158, 0.2162], ["Pd", "3a", 0, 0, 0], ["O", "18f", 0.0123, 0.3159, 0.0799]], "relaxed_in": "r²SCAN", "starting_structure": "a calculated one, made by putting other elements into a structure from the Materials Project or the Crystallography Open Database and relaxing it with the learned potential PET-OMat"}, "values": {"electron_mass_mₑ": 4.0, "electron_masses_by_direction_mₑ": {"in the ab plane": 4.2, "along c": 3.6}, "electron_density_of_states_mass_mₑ": 8.3, "effective_density_of_conduction_states_at_300_K_per_cm3": 6.1e+20, "conduction_bottom_at": "zone-boundary point k = (0, 0.5, 1)", "distance_to_the_next_conduction_band_eV": 0.17, "hole_mass_mₑ": 3.4, "hole_masses_by_direction_mₑ": {"in the ab plane": 3.5, "along c": 3.4}, "hole_density_of_states_mass_mₑ": 8.2, "effective_density_of_valence_states_at_300_K_per_cm3": 5.9e+20, "valence_top_at": "zone-boundary point k = (0, 0.5, 1)", "distance_to_the_next_valence_band_eV": 0.1}, "ground_state": {"method": "r²SCAN", "program": "dft", "energy_above_hull_meV_per_atom": 4, "magnetic_order": "none"}, "notes_on_the_results": {"on_the_method": {"known_error": "We have no test on bands as narrow as its electrons' and holes', whose masses depend strongly on the functional, and whose real carriers often hop as small polarons."}}, "run_times": {"this_property": ["r²SCAN single point with band energies (15 atoms, 98 k-points, bands at 74 k-points): 9 s on 4 vCPUs (AMD EPYC).", "r²SCAN single point with band energies, 4 runs (15 atoms, 98 k-points): from 5 s (bands at 114 k-points) to 16 s (bands at 320 k-points) on 16 vCPUs, summing to 40 s.", "BoltzTraP2, band interpolation and Boltzmann transport (15 atoms, 5 bands, 451 irreducible k-points): 8 s on 4 vCPUs (Intel Xeon).", "Together these used 12 vCPU-minutes."]}}